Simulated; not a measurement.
{"formula": "B6O", "space_group": "R-3m", "property": "core-level shift in X-ray photoemission", "of": {"line": "O 1s", "reference": "IrO₂, in space group 136"}, "method": {"name": "r²SCAN without spin–orbit coupling, with a core electron taken out of one atom in a supercell of 112 atoms, and the valence electrons relaxed (ΔSCF). Our own script subtracts the reference crystal's result", "program": "VASP 6.6.1, with our DFT code and pydefect 0.10.1 for a charged supercell's images", "known_error": "In our tests on 16 lines of oxides with a gap, 11 shifts were 0.4 to 1.5 eV above the measured ones, by 1.1 on average, and the others, which were Ti's and those of the narrow-gap Bi₂O₂Se, were up to 0.8 below them."}, "notes": ["The hole leaves the supercell charged. The screening part includes a correction of +0.40 eV for its periodic images, with the electrons' permittivity of 5.4 to 6.0 that our DFT code gives in r²SCAN.", "Counted from the valence band's top, as the known error's measurements of such crystals are too, a shift tells as much of that top as of the atom's charge. Counted from the Fermi level, as most spectra are, the line would lie higher by up to that top's real distance from the conduction band. The top is r²SCAN's, whose error differs between kinds of state, so a small shift between two crystals with unlike tops may be the functional's.", "A positive shift is a higher binding energy than the reference's. The initial-state part is from the level's depth in the ground state, and the screening part is positive where the hole is screened less well than in the reference. Satellites, vibrations and surfaces are left out.", "The level's depth is from the crystal's own cell, and the screening part from two runs of the supercell with the same settings, with the hole and without. There the hole's atom is a species of its own, and the others may have softer PAW files.", "The reference was calculated at its measured structure.", "The remaining notes are on the crystal's structure and ground state.", "The gap in r²SCAN is typically 20 to 30% too narrow, by our tests."], "values": {"binding_energy_from_the_valence_band_top_eV": 532.66, "binding_energy_shift_eV": 2.66, "initial_state_part_eV": 0.41, "screening_part_eV": 2.24, "counted_from": "the valence band's top", "reference_counted_from": "the Fermi level"}, "structure": {"cell": {"a": 5.372, "c": 12.28}, "sites": [["B", "18h", 0.1104, 0.8896, 0.3875], ["B", "18h", 0.1581, 0.8419, 0.1404], ["O", "6c", 0, 0, 0.122]], "relaxed_in": "r²SCAN", "starting_structure": "a measured one from the Crystallography Open Database"}, "ground_state": {"method": "r²SCAN", "program": "our DFT code", "energy_above_hull_meV_per_atom": 0, "magnetic_order": "none"}, "run_times": {"this_property": ["Our DFT code, r²SCAN DFPT permittivity and Born charges with their ground state (14 atoms, 6×6×6 k-mesh, 6×6×6 k-mesh for the field's response in a reduced basis): 26 s on 16 vCPUs (AMD EPYC).", "pydefect, image-charge correction: 2 s on 4 vCPUs (AMD EPYC).", "Its runs, timed or not, include those on its reference."]}}